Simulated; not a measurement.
{"formula": "BaMgP2O7", "space_group": "P2_1/c", "property": "band gap under pressure", "method": {"name": "r²SCAN, from cells of slightly less and more volume with the shape and atoms relaxed, at 0 K", "program": "dft", "known_error": "In our tests of r²SCAN on nine mostly stiff crystals without moments, the gap's dE/d ln V was on average 1.0 eV from the measured one and its dE/dP 7 meV per GPa, though a soft crystal's error per GPa can be many times that."}, "notes": ["The remaining notes are on the crystal's structure and ground state.", "The gap in r²SCAN is typically 20 to 30% too narrow, by our tests."], "values": {"gap_slope_with_pressure_meV_per_GPa": 75.7, "gap_slope_with_log_volume_eV": -4.48, "least_direct_gap_slope_with_log_volume_eV": -4.48, "hydrostatic_bulk_modulus_GPa": 59.1}, "structure": {"cell": {"a": 5.494, "b": 8.567, "c": 13.722, "beta": 112.14}, "sites": [["Ba", "4e", 0.0569, 0.3737, 0.2967], ["Mg", "4e", 0.3339, 0.1643, 0.1243], ["P", "4e", 0.3047, 0.6848, 0.5182], ["P", "4e", 0.3978, 0.5615, 0.1683], ["O", "4e", 0.0664, 0.655, 0.4189], ["O", "4e", 0.2543, 0.6423, 0.0554], ["O", "4e", 0.2934, 0.6353, 0.2471], ["O", "4e", 0.3094, 0.0978, 0.2917], ["O", "4e", 0.3266, 0.5774, 0.6095], ["O", "4e", 0.3244, 0.1084, 0.6531], ["O", "4e", 0.4385, 0.1888, 0.9997]], "relaxed_in": "r²SCAN", "starting_structure": "a measured one from the Crystallography Open Database"}, "ground_state": {"method": "r²SCAN", "program": "dft", "energy_above_hull_meV_per_atom": 0, "band_gap_eV": 6.18, "magnetic_order": "none"}, "notes_on_the_results": {"notes": ["With 2% less and more volume (steps of 0.02 in ln V), and the shape and atoms relaxed, the pressure changes by +1.23 and −1.14 GPa, which is a bulk modulus of 59.1 GPa. Each 1% of volume changes a by 0.14%, b by 0.11% and c by 0.66%, and the angles too.", "The r²SCAN gap changes by +91 meV when squeezed and by −88 meV when stretched, so dE/d ln V is −4.48 eV and dE/dP is 75.7 meV per GPa.", "The gap stays direct, so the least direct gap has nearly the same slope."]}, "run_times": {"this_property": ["r²SCAN relaxation in a fixed cell, 7 runs (44 atoms, 60 k-points): from 36 s (2 steps) to 77 s (7 steps) on 16 vCPUs (AMD EPYC), summing to 6.8 min.", "r²SCAN single point with band energies, 3 runs (44 atoms, bands at 32 k-points): from 20 s (24 k-points) to 26 s (16 k-points) on 16 vCPUs (AMD EPYC), summing to 66 s.", "Together these used 2.1 vCPU-hours."]}}